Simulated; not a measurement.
{"formula": "AcReH9", "space_group": "P6_3/mmc", "property": "relaxed structure and formation energy", "method": {"name": "r²SCAN", "program": "dft", "known_error": "On compounds other than oxides and halides in our tests, it missed measured formation enthalpies by 0.06 eV per atom and volumes by 1.6% on average."}, "notes": ["The values with spin–orbit coupling rest on a further run, with no atom moved. All the others leave it out.", "The hull is built from a list of measured and predicted phases of these elements, in the same method. Most of those were relaxed by a learned potential and then loosely by DFT, which in a few left the potential's cell as it was.", "In our tests the cohesive energies of 22 transition metals missed by 0.4 eV per atom on average, and a compound carries its elements' errors in proportion.", "The states at the Fermi level are averaged over about 0.1 eV.", "The formation energy leaves out zero-point energy, which matters with so much hydrogen.", "A label such as H1 counts that element's sites, in the structure's order.", "The formation energy is relative to fcc Ac, hcp Re and H₂ molecules.", "Actinium has no stable isotope, so this crystal is radioactive."], "caution": "Some of these results are doubtful; see the notes after them.", "structure": {"cell": {"a": 5.053, "c": 9.038}, "sites": [["Ac", "2a", 0, 0, 0], ["Re", "2c", "1/3", "2/3", 0.25], ["H", "6h", 0.1373, 0.2746, 0.25], ["H", "12k", 0.4725, 0.945, 0.116]], "relaxed_in": "r²SCAN", "before_relaxation": {"source": "a guess, made by putting other elements into another crystal's structure, and relaxing or resizing it with learned potentials", "space_group": "Ama2", "cell": {"a": 8.944, "b": 8.996, "c": 4.935}, "sites": [["Ac", "4a", 0, 0, 0], ["Re", "4b", 0.25, 0.1821, 0.4833], ["H", "4b", 0.25, 0.0285, 0.2781], ["H", "4b", 0.25, 0.0567, 0.7457], ["H", "4b", 0.25, 0.3681, 0.4534], ["H", "8c", 0.0826, 0.095, 0.4974], ["H", "8c", 0.1377, 0.2595, 0.7215], ["H", "8c", 0.1392, 0.2403, 0.225]]}}, "values": {"formation_energy_eV_per_atom": -0.273, "energy_above_hull_meV_per_atom": 0, "cohesive_energy_eV_per_atom": 3.19, "band_gap_eV": 0.0, "states_at_fermi_level_per_eV_per_atom": 0.13, "unenhanced_sommerfeld_coefficient_mJ_per_K2_per_mol_of_atoms": 0.31, "density_g_per_cm3": 7.02, "volume_Å3_per_atom": 9.08, "magnetic_order": "none", "formation_energy_with_spin_orbit_eV_per_atom": -0.265, "band_gap_with_spin_orbit_eV": 0.0, "states_at_fermi_level_with_spin_orbit_per_eV_per_atom": 0.14, "dimensions_of_bonding": 3, "is_polar": false, "nearest_neighbours_Å": {"Re–H": 1.72, "Ac–H": 2.56}, "neighbours": {"Ac": "18 H (6 at 2.56 and 12 at 2.75 Å)", "Re": "9 H at 1.72 Å [ReH₉ tricapped trigonal prism]", "H1": "1 Re at 1.72 Å and 2 Ac at 2.56 Å", "H2": "1 Re at 1.72 Å and 2 Ac at 2.75 Å"}, "shortest_distances_of_other_pairs_Å": {"Ac–Re": 3.69}, "lowest_mixture_of_other_formulas": [{"formula": "H2", "share_of_atoms": 0.545}, {"formula": "AcH3", "space_group": "Fm-3m", "share_of_atoms": 0.364, "formation_energy_eV_per_atom": -0.675, "structure_is_from": "the Materials Project"}, {"formula": "Re", "share_of_atoms": 0.091}], "energy_above_that_mixture_meV_per_atom": -28}, "notes_on_the_results": {"notes": ["DFT reaches this structure both by itself and after a learned potential has taken the relaxation's first steps. No distortion of lower symmetry was looked for, except any that an order of spins or orbitals brings, so the crystal may be unstable against one.", "The crystal's relaxation began in space group Ama2 with 22 atoms in the primitive cell, and ended within 0.03 Å of the higher symmetry of space group P6_3/mmc.", "Through its 18 H, Ac shares faces with 2 Ac and 6 Re, and edges with 6 Ac. Through its 9 H, Re shares faces with 6 Ac.", "Another structure of this formula, one built by analogy with a form of BaReH₉, in space group P-6m2, lies 1 meV per atom below the crystal, which counts as a tie, and has nearly the same volume.", "No lower state came from starting with parallel or opposed spins.", "Its Fermi level lies about 0.6 eV above a gap of about 3.7 eV, with 2 electrons between them for every 22 atoms."]}, "run_times": {"relaxation_and_ground_state": ["The learned potential PET-MAD, first guess at the structure, which DFT may not use (22 atoms): 12 s on 4 vCPUs (Intel Xeon).", "r²SCAN single point, 5 runs (22 atoms): from 10 s (180 k-points, light settings) to 41 s (48 k-points, spin-polarised) on 4 vCPUs, summing to 1.8 min.", "r²SCAN single point, 6 runs (spin-polarised, light settings): from 8 s (22 atoms, 180 k-points) to 35 s (44 atoms, 96 k-points) on 16 vCPUs, summing to 2.2 min.", "r²SCAN relaxation, 4 runs (22 atoms): from 25 s (500 k-points, 2 steps) to 82 s (180 k-points, 13 steps) on 16 vCPUs, summing to 3.2 min.", "r²SCAN single point with band energies (22 atoms, 256 k-points, bands at 208 k-points): 14 s on 16 vCPUs (AMD EPYC).", "r²SCAN single point with density of states (22 atoms, 108 k-points, 864-point k-mesh for the density of states): 10 s on 16 vCPUs (AMD EPYC).", "r²SCAN+SOC single point with density of states (22 atoms, 108 k-points, 864-point k-mesh for the density of states): 83 s on 16 vCPUs (AMD EPYC).", "Together these used 2.0 vCPU-hours."]}}